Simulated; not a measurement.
{"formula": "SrZn2InGe", "space_group": "I4mm", "property": "optical response and colour of a metal", "method": {"name": "r²SCAN", "program": "dft", "known_error": "In our tests on 21 metals, its reflectance near 633 nm missed the measured one by 4 percentage points in the median, but by 19 to 28 in copper, TiN and AuAl₂, and in an earlier test by 38 in VN."}, "notes": ["The spectrum is that of independent particles, without local fields or spin–orbit coupling. The free electrons' damping isn't calculated, but taken as 0.1 eV. The transitions between bands are smeared by 0.1 eV, and their lifetimes, which would smooth peaks and dips, are left out.", "A reflectance is a flat surface's at normal incidence, and the colour is that of its mirror reflection in daylight. They and ε are means over polarisations. The film is free-standing and has that mean ε, and the sunlight is AM1.5G. The sphere is far smaller than the wavelength, and a value for a range is a mean over photon energy.", "The lowest plasmon is taken as the first energy at which ε₁ rises through zero with an ε₂ under 2, or under 5 if that zero is sharp. The strongest peak of energy loss can lie far higher. Over 8 eV ε₁ often grazes zero, so the plasmon can be many eV wide, and another zero could have counted. Its energy hasn't been tested against measurement."], "structure": {"cell": {"a": 4.4, "c": 11.398}, "sites": [["Sr", "2a", 0, 0, 0], ["Zn", "4b", 0, 0.5, 0.2343], ["In", "2a", 0, 0, 0.3722], ["Ge", "2a", 0, 0, 0.6106]], "relaxed_in": "r²SCAN", "starting_structure": "a calculated one from the Open Quantum Materials Database"}, "values": {"unscreened_plasma_energy_of_free_electrons_eV": 4.72, "least_unscreened_plasma_energy_over_polarisations_eV": 2.97, "polarisation_of_plasmon_and_onset": "across c", "lowest_plasmon_eV": 12.29, "interband_onset_eV": null, "reflectance_percent": {"450 nm": 59, "550 nm": 53, "633 nm": 49, "650 nm": 50}, "permittivity_at_633_nm": {"ε1": 4.7, "ε2": 21}, "interband_ε2": {"0.5 eV": 21, "0.75 eV": 16, "1 eV": 11, "1.25 eV": 15, "1.5 eV": 22, "2 eV": 21, "3 eV": 17, "5 eV": 5.4}, "colour_CIELAB": {"L*": 78, "a*": -1, "b*": -6, "C*": 6}, "sunlight_absorbed_by_an_opaque_piece_percent": 44, "daylight_through_a_10_nm_film_percent": 20, "width_of_hyperbolic_range_eV": 0.49, "absorption_of_a_small_sphere_in_water_um2_per_um3": {"400 to 700 nm": 11, "700 to 1350 nm": 7.1}, "mean_interband_ε2_from_800_to_2500_nm": 16}, "ground_state": {"method": "r²SCAN", "program": "dft", "energy_above_hull_meV_per_atom": 32, "magnetic_order": "none"}, "notes_on_the_results": {"notes": ["The free electrons' plasma energy is 4.72 eV (5.4 across c and 3.0 along c). The plasmon is given for light polarised across c, where the crystal conducts best. That polarisation's ε₁ first rises through zero at 1.30 eV, but with an ε₂ of 9.5 that is too damped to count as a plasmon. The lowest zero that is sharp, or has little loss, is the plasmon at 12.29 eV.", "Up to 8 eV, the mean ε₂ of the transitions between bands has a local peak of 25 at 2.5 eV. For light polarised across c, the ε₂ of the transitions between bands is already over 1 at 0.3 eV, the lowest energy that is looked at, so no onset is given. A clear window, in which it stays under 1 just above the plasmon, is looked for only where the plasmon lies under 5 eV.", "At 633 nm, by axis, ε is 7.9 + 14i across c and −1.6 + 35i along c. Depending on the polarisation, it reflects 43% across c and 63% along c, a contrast of 20 points.", "Between 0.5 and 5 eV, a small sphere of it in water absorbs with its most prominent peak at 1.22 eV, where its cross-section for each volume is 11 μm² per μm³ and ε is −3.6 + 8.2i for the polarisation that absorbs most. By 5 eV that cross-section has risen further, to 87. The sphere's plasmon needs ε₁ near −3.5 and a small ε₂.", "From 0.65 eV to 1.14 eV the crystal is hyperbolic: ε₁ is negative for one polarisation and positive for another, and in both larger in size than ε₂. The loss matters least at 0.96 eV, where ε is −22 + 12i across c and 29 + 17i along c. Its lower end is set by the positive ε₁, and just beyond it ε is 17 + 17i along c. Its upper end is set by the negative ε₁, and just beyond it ε is −7.7 + 7.9i across c."]}, "run_times": {"this_property": ["r²SCAN single point with independent-particle optics (5 atoms, 576 k-points, 68 bands, k·p interpolation between the k-points): 53 s on 4 vCPUs (Intel Xeon)."]}}